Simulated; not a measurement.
{"formula": "Li4LaCu3F12", "space_group": "Im-3", "property": "orbital make-up of the electronic states", "method": {"name": "r²SCAN+U (U = 3 eV on Cu), with Löwdin's projections of the states", "program": "our DFT code", "known_error": "In our tests on eleven compounds of Cr to Ni, VASP's U, which acts on other orbitals than our DFT code's, gave the d states 1 to 9 points more of the valence edge, in one made the lowest empty state another band's, and moved the d states' centre up by up to 0.4 eV and the anion's p down by up to 0.6 in the five where those were compared, while another choice of orbitals often changes a share by 10 to 60% of itself."}, "notes": ["Our DFT code projects the states on free atoms' orbitals, made orthogonal by Löwdin's method, and our own script averages over energy, so counts and shares are approximate.", "A shell's centre is the mean energy of the middle 80% of its filled states, over all its element's atoms, and its marks are the means around their 10% and 90% points. Its count includes its share of the bonds, so a formally empty shell has one too.", "What a shell has below the lowest energy that is counted, as in the 2s bands of N, O and F, is left out, so its count can be short.", "Energies are from the Fermi level, and states are counted down to −12 eV. A shell may have gaps between its marks, so its centre is a mean and needn't be a level. Weight in a distant band can pull a mark far out, and the centre too.", "The U lowers the filled states of the shell that it acts on and raises the empty ones, so these figures depend on its size.", "Densities of states are of both spins, and are converged to about 5%, except beside narrow peaks and in dips. Those at the Fermi level are averaged over about 0.1 eV, so beside a steep edge they take in its tail.", "The rest of the states lies in shells that aren't named, such as most elements' outer s, or in no orbital, as between the atoms. Most metals' empty p shells aren't projected on, so their neighbours' counts and shares take in part of that weight.", "The d shell of La is wide enough to take in part of the neighbours' states, so its weight in the filled states and at the Fermi level can be too high.", "The f shell of La is empty in the free atom, so its count is mixed in from other states, and its weight in the filled states and at the Fermi level depends much on the projection.", "The remaining notes are on the crystal's structure and ground state.", "r²SCAN+U can choose the wrong magnetic order, or give one to a crystal that really has none."], "caution": "The crystal's structure or ground state is in some doubt; see the notes after the results.", "structure": {"cell": {"a": 7.427}, "sites": [["Li", "8c", 0.25, 0.25, 0.25], ["La", "2a", 0, 0, 0], ["Cu", "6b", 0, 0.5, 0.5], ["F", "24g", 0, 0.1744, 0.2994]], "relaxed_in": "r²SCAN+U (U = 3 eV on Cu)", "starting_structure": "a calculated one from the Alexandria database"}, "values": {"filled_shells": {"La 5d": {"electrons_per_atom": 0.9, "centre_eV": -6.5, "lower_mark_eV": -7.6, "upper_mark_eV": -4.4}, "La 4f": {"electrons_per_atom": 0.2, "centre_eV": -5.68, "lower_mark_eV": -7.3, "upper_mark_eV": -4.1}, "Cu 3d": {"electrons_per_atom": 9.4, "centre_eV": -4.13, "lower_mark_eV": -6.7, "upper_mark_eV": -3.0}, "F 2p": {"electrons_per_atom": 5.7, "centre_eV": -5.78, "lower_mark_eV": -7.3, "upper_mark_eV": -4.2}}, "states_at_the_fermi_level_per_eV_per_atom": 0.76, "mean_states_per_eV_per_atom_in_ranges_from_the_fermi_level": {"−1.5 to 0 eV": 0.033, "−0.3 to 0 eV": 0.17, "0 to 0.3 eV": 0.33, "0 to 1.5 eV": 0.067}, "shares_at_the_fermi_level_percent": {"Cu 3d": 79, "F 2p": 18, "La 5d": 1, "the rest": 2}, "states_at_the_fermi_level_per_eV_per_atom_of_its_element": {"La 5d": 0.077, "La 4f": 0.016, "Cu 3d": 4.04, "F 2p": 0.23}}, "ground_state": {"method": "r²SCAN+U", "program": "our DFT code", "energy_above_hull_meV_per_atom": 37, "magnetic_order": "ferromagnetic", "kind_of_order_is_decided_in_this_method": false}, "notes_on_the_results": {"notes": ["Within 1.5 eV of the Fermi level the density of states, per eV and atom and averaged over about 0.1 eV, is highest (0.76) at the Fermi level. It stays above half of that from −0.08 to +0.08 eV. Unaveraged, it is under 0.002, as in a gap or a very light band, from about −2.84 to −0.04 eV.", "The remaining notes are on the crystal's structure and ground state.", "The lowest calculated mixture of competing phases rests on the fitted energy of Cu, with which that metal's compounds are usually off by 0.1 eV for each of its atoms, and seldom by over 0.3. Alloys and other metal-rich compounds of Cu are left out in r²SCAN+U, and one of them might lower the mixture.", "The magnetic order is undecided, since the lowest states are too close to rank with confidence.", "The electrons with a U may settle in several states, and this is the lowest that a search found in this cell.", "The ground state's Fermi level lies less than 0.1 eV above a gap of about 2.9 eV, with 1 electron between them for every 20 atoms, and less than 0.1 eV below a gap of about 2.7 eV, with 2 holes between them for every 20 atoms. A functional without exact exchange, or a high symmetry, can spread out a carrier that the real crystal traps.", "The crystal comes out as a metal with its U, which suits insulators: a U favours moments, and an order of charges or orbitals that would open a gap can be missed."]}, "run_times": {"this_property": ["Our DFT code, r²SCAN+U single point with density of states (20 atoms, 7×7×7 k-mesh, 13×13×13 k-mesh for the density of states, spin-polarised): 43 s on 16 vCPUs (Intel Xeon)."]}}